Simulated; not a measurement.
{"formula": "CrBe2", "space_group": "P6_3/mmc", "property": "magnetic ordering temperature, exchange couplings and magnons", "method": {"name": "r²SCAN linear response, with a classical Monte Carlo", "program": "The DFT code and UppASD 6.0.2", "known_error": "On insulators it came within a fifth of the measured ordering temperature for 10 of 16 in our first test, but within a quarter for only 3 of 11 in a second, where it gave 0.5 to 5 times the measured one."}, "notes": ["The spins are turned slightly, with all the electrons free to relax, and the energy is mapped on E = −Σ J e·e over pairs of unit vectors, so a positive J favours parallel spins.", "The response is on a k-mesh of 320 points, with 132 empty bands and a smearing of 0.05 eV.", "The Curie–Weiss temperature is much rougher than an ordering temperature, and can have the wrong sign where couplings compete.", "A coupling's neighbours are the number of such pairs that an atom of its first site has, on average.", "With the same couplings, quantum spins S would have mean-field and Curie–Weiss temperatures (S + 1)/S times as large as these classical ones.", "For Cr, Mn, Fe and Ni, r²SCAN's couplings are about 1.1 to 1.7 times too strong (judging by Alaei et al., arXiv:2504.15764). Classical spins order too low, which partly hides that in the temperature.", "The remaining notes are on the crystal's structure and ground state.", "A real form can lie above another if it is made at high pressure or temperature. DFT can also misrank two forms, as r²SCAN puts rutile above anatase, and hcp Co above bcc.", "r²SCAN puts the magnetic metals Cr, Fe and Co too low in energy beside many of their compounds, so one that has been made can seem unstable, most of all where that element is among its competing phases.", "In an intermetallic compound, boride, carbide or silicide of a transition metal, the gap in r²SCAN can be too wide as well as too narrow.", "r²SCAN can choose the wrong magnetic order, or give one to a crystal that really has none."], "caution": "Some of these results are doubtful; see the notes after them.", "values": {"neel_temperature_K": 3130, "mean_field_temperature_K": 4460, "curie_weiss_temperature_K": -4000, "model_keeps_the_order": true, "magnon_bandwidth_meV": 920, "fastest_magnon_speed_km_per_s": 250, "mean_spins_with_what_they_induce_μB": {"Cr": 2.55}, "chief_couplings": [{"pair": "Cr–Cr", "distance_Å": 2.63, "neighbours": 1, "spins": "opposed", "J_meV": -235.4}, {"pair": "Cr–Cr", "distance_Å": 2.65, "neighbours": 3, "spins": "opposed", "J_meV": -244.0}, {"pair": "Cr–Cr", "distance_Å": 4.31, "neighbours": 6, "spins": "parallel", "J_meV": 5.1}, {"pair": "Cr–Cr", "distance_Å": 4.33, "neighbours": 6, "spins": "parallel", "J_meV": 4.5}, {"pair": "Cr–Cr", "distance_Å": 5.05, "neighbours": 6, "spins": "opposed", "J_meV": -16.2}, {"pair": "Cr–Cr", "distance_Å": 5.05, "neighbours": 3, "spins": "opposed", "J_meV": -11.5}, {"pair": "Cr–Cr", "distance_Å": 6.1, "neighbours": 6, "spins": "parallel", "J_meV": 4.0}]}, "structure": {"cell": {"a": 4.307, "c": 7.08}, "sites": [["Cr", "4f", "1/3", "2/3", 0.0646], ["Be", "2a", 0, 0, 0], ["Be", "6h", 0.8318, 0.6636, 0.25]], "relaxed_in": "r²SCAN", "starting_structure": "a calculated one from the Materials Project"}, "ground_state": {"method": "r²SCAN", "program": "dft", "energy_above_hull_meV_per_atom": 12, "magnetic_order": "antiferromagnetic"}, "notes_on_the_results": {"notes": ["With all its spins parallel, the crystal lies 369 meV per spin above this order in r²SCAN, which is far less than in the model. So its spins don't follow the model, and none of these values can be relied on.", "Its ordering temperature is far above any that has been measured, so it is probably much too high.", "In this calculation it is an insulator.", "All of one atom's couplings add up to: Cr +1150 meV. In such a sum each counts as positive where it favours this order. The model fades them out between 7 and 14 Å, and each sum is of the faded ones, though the chief couplings are given whole. In the model, parallel spins lie 1090 meV per spin above this order, with the structure held.", "In the model this order is stable against every small turn, so no spiral, canting or other order lies lower.", "The magnons are from linear spin-wave theory without anisotropy. The highest magnons lie above this calculation's gap of about 0.78 eV, though the theory assumes that they lie far below the electrons' own excitations. So their bandwidth may be far too high.", "The remaining notes are on the crystal's structure and ground state.", "The crystal lies 12 meV per atom above another structure of this formula, one from our own calculations in space group Fd-3m."]}, "run_times": {"this_property": ["r²SCAN single point (12 atoms, 196 k-points, spin-polarised, light settings): 9 s on 4 vCPUs (AMD EPYC).", "r²SCAN single point with exchange couplings (12 atoms, 320 k-points, spin-polarised): 5.0 min on 4 vCPUs (AMD EPYC).", "UppASD, classical Heisenberg Monte Carlo temperature scan with the model's ground state and spin waves (4 spins and 828 couplings per cell, supercells of some thousands of spins): 34 s on 16 vCPUs (AMD EPYC).", "Together these used 30 vCPU-minutes."]}}